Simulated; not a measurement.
{"material": "Hf0.5Zr0.5O2 with Sr on 3.12% of the cation sites and W on 3.12% of the cation sites, stress-free", "wanted": "its permittivity, stiffness and piezoelectric constants", "series": ["Hf0.5Zr0.5O2 with 1 X on cation sites and 1 W on cation sites, in a cell of 32 formula units, stress-free: the element X changes", "Fluorite oxides with 1 Sr on cation sites and 1 W on cation sites, in a cell of 32 formula units, stress-free: the host changes", "Hf0.5Zr0.5O2 with n Sr on cation sites and n W on cation sites, in a cell of 32 formula units, stress-free: the number n changes"], "method": "Plane-wave PAW DFT in our DFT code, at 0 K, in a neutral periodic cell of 32 formula units, Hf15Zr15SrWO64, with a smooth cutoff centred at 570 eV (510 in HSE06). Structures were searched with the learned potential PET-MAD, and relaxed on the forces of r²SCAN+rVV10. The cations are in one fixed quasi-random arrangement. The search for the tetragonal phase leans against forms in which Hf and Zr lose their eighth bond, so such a form can lie lower. The cell's edges are relaxed and its angles held, but for the monoclinic one. Values in r²SCAN, PBEsol, LDA and HSE06 are each relaxed again in that functional, on its own lattice. Gaps are between the last filled and the first empty level on four k-points that include Γ, after a search for lower electronic states. Optical permittivities and Born charges are by perturbation theory, on k-points that our DFT code refines. The ions' harmonic response, the stiffness and the Berry phases are by finite differences on the k-point (¼, ¼, ¼), and in HSE06 on those four points.", "definitions": "Permittivities are relative and at fixed strain, stiffnesses are at fixed field, and piezoelectric constants are the proper ones. All are those of one domain, with no part from moving walls, hopping defects or a change of phase. Axes 1, 2 and 3 are x, y and z, which lie along or near each cell's a, b and c. In the polar phase a is the long axis, and c points along the polarisation as counted from the fluorite structure. The tetragonal phase has a cell like the fluorite's, and its fourfold axis is that of its largest shift, which is usually a. d33f is along c, with the plane across it clamped. A mean is a third of the trace. The effective polar frequency is that at which one vibration with all the Born charges' strength would give the ions' part of the permittivity. The shifts are means along axis 3, for a field or a strain along it, and linearity is tested only there. Coordinations are Hoppe's effective ones.", "known_errors": ["Mean errors of r²SCAN+rVV10 against measurements at room temperature, with marks that were set beforehand: monoclinic and polar fluorites' static permittivity, 17% on 4 values (mark 25%); bulk yttria-stabilised zirconia's static permittivity, 21% on 4 values (mark 20%) and 44% on 1 change with doping, which misses; doped tetragonal and cubic films' static permittivity, 41% on 6 values (mark 25%), which misses; yttria-stabilised zirconia's optical permittivity, 9% on 1 value (mark 10%).", "For HfO2 and its alloys alone, the sizes were off by these amounts: static permittivity −31 to +145% (8 values).", "For ZrO2 and its alloys alone, the sizes were off by these amounts: static permittivity −11 to +27% (6 values); optical permittivity +9% (1 value).", "Laboratories differ by up to about half on these permittivities. Stiffnesses, piezoelectric constants, strained films and uncompensated vacancies weren't checked against measurements.", "Against denser k-meshes, in one or two doped cells, the semilocal permittivities, stiffnesses and e33 moved by 0.2% at most, and the shears' e by under 2%, but the one k-point splits tetragonal HfO2's two equal principal values by up to 6%.", "In 16 polar cells VASP, along our DFT code's patterns of shifts, differed on average by 2.9% in the ions' part of ε33, 3.7% in e33 and 0.6% in C33.", "In 3 doped hafnias, the standard deviation between two or three quasi-random arrangements was 0 to 2% in the monoclinic phase's mean static permittivity, 1 to 5% in the polar one's, 18 to 39% in the tetragonal one's and 7 to 43% in e33.", "In 5 doped zirconias, the standard deviation between two or three quasi-random arrangements was 0 to 1% in the monoclinic phase's mean static permittivity, 1 to 10% in the polar one's, 2 to 7% in the tetragonal one's and 3 to 32% in e33."], "doubts": ["Some of these results are doubtful; see the notes after them."], "phases": {"polar orthorhombic (Pca2₁)": {"mean_static_permittivity": {"r²SCAN+rVV10": 24.1, "r²SCAN": 25.2, "PBEsol": 25.5, "LDA": 23.7, "HSE06": 24.4}, "static_permittivity_11_22_33": {"r²SCAN+rVV10": [21.0, 26.0, 25.4], "r²SCAN": [21.4, 27.5, 26.8], "PBEsol": [22.3, 28.0, 26.2], "LDA": [21.0, 26.0, 24.2], "HSE06": [20.6, 26.4, 26.1]}, "mean_optical_permittivity": {"r²SCAN+rVV10": 4.93, "r²SCAN": 4.9, "PBEsol": 5.37, "LDA": 5.38, "HSE06": 4.56}, "e33_C_per_m2": {"r²SCAN+rVV10": -1.69, "r²SCAN": -1.66, "PBEsol": -1.56, "LDA": -1.71, "HSE06": -1.65}, "e31_C_per_m2": {"r²SCAN+rVV10": -2.17, "r²SCAN": -2.74, "PBEsol": -2.05, "LDA": -1.56, "HSE06": -2.9}, "e32_C_per_m2": {"r²SCAN+rVV10": -1.75, "r²SCAN": -1.86, "PBEsol": -1.65, "LDA": -1.55, "HSE06": -1.81}, "e15_C_per_m2": {"r²SCAN+rVV10": -0.3, "r²SCAN": -0.41, "PBEsol": -0.29, "LDA": -0.19, "HSE06": -0.45}, "e24_C_per_m2": {"r²SCAN+rVV10": 0.69, "r²SCAN": 0.67, "PBEsol": 0.73, "LDA": 0.76, "HSE06": 0.56}, "d33_pm_per_V": {"r²SCAN+rVV10": -2.7, "r²SCAN": -2.1, "PBEsol": -2.4, "LDA": -3.3, "HSE06": -2.1}, "d31_pm_per_V": {"r²SCAN+rVV10": -4.7, "r²SCAN": -7.8, "PBEsol": -4.6, "LDA": -2.2, "HSE06": -9.1}, "d32_pm_per_V": {"r²SCAN+rVV10": -2.1, "r²SCAN": -1.8, "PBEsol": -2.0, "LDA": -2.0, "HSE06": -1.5}, "d15_pm_per_V": {"r²SCAN+rVV10": -3.5, "r²SCAN": -5.3, "PBEsol": -3.6, "LDA": -2.1, "HSE06": -6.0}, "d24_pm_per_V": {"r²SCAN+rVV10": 7.9, "r²SCAN": 7.8, "PBEsol": 9.0, "LDA": 8.7, "HSE06": 6.3}, "d33f_pm_per_V": {"r²SCAN+rVV10": -4.65, "r²SCAN": -4.53, "PBEsol": -4.45, "LDA": -4.72, "HSE06": -4.42}, "C11_C22_C33_GPa": {"r²SCAN+rVV10": [345, 384, 366], "r²SCAN": [301, 379, 368], "PBEsol": [335, 369, 354], "LDA": [384, 390, 365], "HSE06": [286, 387, 376]}, "C23_C13_C12_GPa": {"r²SCAN+rVV10": [126, 101, 135], "r²SCAN": [122, 85, 116], "PBEsol": [124, 103, 134], "LDA": [134, 123, 158], "HSE06": [123, 77, 110]}, "C44_C55_C66_GPa": {"r²SCAN+rVV10": [89, 86, 125], "r²SCAN": [86, 77, 118], "PBEsol": [82, 80, 119], "LDA": [87, 91, 130], "HSE06": [89, 74, 118]}, "Hill_bulk_and_shear_moduli_GPa": {"r²SCAN+rVV10": [201, 107], "r²SCAN": [186, 102], "PBEsol": [197, 101], "LDA": [218, 108], "HSE06": [182, 103]}, "gap_eV": {"r²SCAN+rVV10": 2.85, "r²SCAN": 2.91, "PBEsol": 2.5, "LDA": 2.45, "HSE06": 4.1}, "lattice_constants_A": {"r²SCAN+rVV10": [5.264, 5.054, 5.08], "r²SCAN": [5.284, 5.066, 5.096], "PBEsol": [5.255, 5.049, 5.073], "LDA": [5.207, 5.011, 5.03], "HSE06": [5.277, 5.059, 5.09]}, "what_explains_them_in_r²SCAN+rVV10": {"volume_per_cation_site_A3": 33.79, "density_g_per_cm3": 8.204, "by_element": {"Sr": {"coordination": 6.8, "bond_A": 2.381, "bader_charge_e": 1.59, "mean_born_charge_e": 2.64, "shift_against_O_pm_per_MV_per_cm": 0.93, "shift_against_O_pm_per_percent_of_strain": -2.33}, "Hf": {"coordination": 6.7, "bond_A": 2.132, "bader_charge_e": 2.73, "mean_born_charge_e": 5.27, "shift_against_O_pm_per_MV_per_cm": 0.84, "shift_against_O_pm_per_percent_of_strain": -1.22}, "Zr": {"coordination": 6.6, "bond_A": 2.142, "bader_charge_e": 2.69, "mean_born_charge_e": 5.33, "shift_against_O_pm_per_MV_per_cm": 0.84, "shift_against_O_pm_per_percent_of_strain": -1.14}, "W": {"coordination": 6.2, "bond_A": 1.969, "bader_charge_e": 3.13, "mean_born_charge_e": 6.69, "shift_against_O_pm_per_MV_per_cm": 0.74, "shift_against_O_pm_per_percent_of_strain": -1.33}, "O": {"coordination": 3.3, "bond_A": 2.129, "bader_charge_e": -1.34, "mean_born_charge_e": -2.63}}, "largest_shear_stress_that_the_held_shape_leaves_GPa": 0.5, "anions'_mean_polar_shift_A": 0.282, "effective_polar_frequency_per_cm": 299, "ions'_part_of_the_permittivity_33": {"linear": 20.5, "between fields of ±1 MV/cm": 20.5}, "with_the_ions_clamped": {"e33_C_per_m2": 0.63, "C33_GPa": 434}, "ions'_part_of_e33_C_per_m2": {"linear": -2.32, "between strains of ±0.5%": -2.33}}}, "tetragonal (P4₂/nmc)": {"mean_static_permittivity": {"r²SCAN+rVV10": 50.7, "PBEsol": 51.7, "LDA": 43.9, "HSE06": 44.7}, "static_permittivity's_principal_values": {"r²SCAN+rVV10": [20.3, 54.7, 77.3], "PBEsol": [21.9, 55.4, 77.9], "LDA": [21.9, 49.8, 59.9], "HSE06": [20.3, 46.2, 67.6]}, "mean_optical_permittivity": {"r²SCAN+rVV10": 4.93, "PBEsol": 5.37, "LDA": 5.41, "HSE06": 4.56}, "Hill_bulk_and_shear_moduli_GPa": {"r²SCAN+rVV10": [184, 56]}, "gap_eV": {"r²SCAN+rVV10": 3.27, "PBEsol": 2.9, "LDA": 2.84, "HSE06": 4.51}, "lattice_constants_A": {"r²SCAN+rVV10": [5.204, 5.092, 5.078], "PBEsol": [5.189, 5.086, 5.071], "LDA": [5.124, 5.046, 5.031], "HSE06": [5.221, 5.101, 5.086]}, "share_of_Hf_and_Zr_with_eight_bonds_of_those_that_vacancies_allow": {"r²SCAN+rVV10": 0.93, "PBEsol": 0.87, "LDA": 0.97, "HSE06": 0.57}, "no_value": {"r²SCAN": "It distorted past our own limits for counting it as that phase. It ended 0.30 Å rms from the pure tetragonal phase, with 1 atom over 0.7 Å from its sites, and 36% of the way to the polar phase."}, "what_explains_them_in_r²SCAN+rVV10": {"volume_per_cation_site_A3": 33.65, "density_g_per_cm3": 8.237, "by_element": {"Sr": {"coordination": 7.9, "bond_A": 2.423, "bader_charge_e": 1.59, "mean_born_charge_e": 2.57, "shift_against_O_pm_per_MV_per_cm": 12.23}, "Hf": {"coordination": 6.5, "bond_A": 2.136, "bader_charge_e": 2.74, "mean_born_charge_e": 5.33, "shift_against_O_pm_per_MV_per_cm": 8.19}, "Zr": {"coordination": 6.6, "bond_A": 2.148, "bader_charge_e": 2.7, "mean_born_charge_e": 5.39, "shift_against_O_pm_per_MV_per_cm": 8.39}, "W": {"coordination": 4.3, "bond_A": 1.837, "bader_charge_e": 3.08, "mean_born_charge_e": 6.17, "shift_against_O_pm_per_MV_per_cm": -0.74}, "O": {"coordination": 3.2, "bond_A": 2.128, "bader_charge_e": -1.35, "mean_born_charge_e": -2.65}}, "largest_shear_stress_that_the_held_shape_leaves_GPa": 0.3, "anions'_mean_tetragonal_shift_along_a_b_c_A": [0.26, 0.07, 0.01], "effective_polar_frequency_per_cm": 193, "ions'_part_of_the_permittivity_33": {"linear": 66.3, "between fields of ±1 MV/cm": 189.8}}}, "monoclinic (P2₁/c)": {"mean_static_permittivity": {"r²SCAN+rVV10": 19.4, "r²SCAN": 19.8, "PBEsol": 20.3, "LDA": 19.2, "HSE06": 19.1}, "static_permittivity's_principal_values": {"r²SCAN+rVV10": [15.7, 20.4, 22.0], "r²SCAN": [16.1, 20.8, 22.6], "PBEsol": [16.5, 21.2, 23.2], "LDA": [15.6, 20.1, 22.0], "HSE06": [15.8, 19.8, 21.7]}, "mean_optical_permittivity": {"r²SCAN+rVV10": 4.8, "r²SCAN": 4.75, "PBEsol": 5.2, "LDA": 5.22, "HSE06": 4.42}, "Hill_bulk_and_shear_moduli_GPa": {"r²SCAN+rVV10": [166, 95]}, "gap_eV": {"r²SCAN+rVV10": 2.73, "r²SCAN": 2.72, "PBEsol": 2.37, "LDA": 2.36, "HSE06": 3.83}, "lattice_constants_A": {"r²SCAN+rVV10": [5.267, 5.121, 5.22], "r²SCAN": [5.314, 5.148, 5.215], "PBEsol": [5.282, 5.126, 5.205], "LDA": [5.22, 5.078, 5.174], "HSE06": [5.324, 5.154, 5.194]}, "what_explains_them_in_r²SCAN+rVV10": {"angles_deg": [90.0, 90.0, 99.0], "volume_per_cation_site_A3": 34.77, "density_g_per_cm3": 7.972, "by_element": {"Sr": {"coordination": 6.8, "bond_A": 2.369, "bader_charge_e": 1.58, "mean_born_charge_e": 2.61, "shift_against_O_pm_per_MV_per_cm": 0.45}, "Hf": {"coordination": 6.7, "bond_A": 2.128, "bader_charge_e": 2.72, "mean_born_charge_e": 5.21, "shift_against_O_pm_per_MV_per_cm": 0.56}, "Zr": {"coordination": 6.7, "bond_A": 2.14, "bader_charge_e": 2.68, "mean_born_charge_e": 5.27, "shift_against_O_pm_per_MV_per_cm": 0.56}, "W": {"coordination": 6.3, "bond_A": 1.974, "bader_charge_e": 3.13, "mean_born_charge_e": 6.78, "shift_against_O_pm_per_MV_per_cm": 0.55}, "O": {"coordination": 3.3, "bond_A": 2.129, "bader_charge_e": -1.34, "mean_born_charge_e": -2.6}}, "largest_shear_stress_that_the_held_shape_leaves_GPa": 0.6, "effective_polar_frequency_per_cm": 339, "ions'_part_of_the_permittivity_33": {"linear": 15.5, "between fields of ±1 MV/cm": 15.5}}}}, "changes": {"from": "Hf0.5Zr0.5O2, stress-free", "the polar phase's mean static permittivity": {"r²SCAN+rVV10": 1.2, "r²SCAN": 1.6, "PBEsol": 1.3, "LDA": 1.0, "HSE06": 1.7, "methods_agree_on_the_sign": "yes"}, "the polar phase's e33, in C/m²": {"r²SCAN+rVV10": -0.17, "r²SCAN": -0.29, "PBEsol": -0.12, "LDA": -0.1, "HSE06": -0.3, "methods_agree_on_the_sign": "yes"}, "the polar phase's d33 with its plane clamped, in pm/V": {"r²SCAN+rVV10": -0.77, "r²SCAN": -1.05, "PBEsol": -0.63, "LDA": -0.56, "HSE06": -1.1, "methods_agree_on_the_sign": "yes"}, "the tetragonal phase's mean static permittivity": {"r²SCAN+rVV10": -9.5, "PBEsol": -11.7, "LDA": -2.3, "HSE06": -18.2, "methods_agree_on_the_sign": "yes"}, "the monoclinic phase's mean static permittivity": {"r²SCAN+rVV10": 0.9, "r²SCAN": 1.0, "PBEsol": 0.9, "LDA": 0.7, "HSE06": 1.0, "methods_agree_on_the_sign": "yes"}}, "r²SCAN+rVV10_structure_of_the_polar_phase": {"cell_A": [[10.528, 0.0, 0.0], [0.0, 10.108, 0.0], [0.0, 0.0, 10.16]], "fractional_positions": {"Sr": "0.9907 0.9954 0.9986", "Hf": "0.9820 0.9906 0.5003; 0.0145 0.7609 0.2500; 0.9849 0.4904 0.4988; 0.0198 0.2550 0.7444; 0.7333 0.7583 0.4996; 0.7343 0.2567 0.4975; 0.5112 0.7587 0.7461; 0.5156 0.7607 0.2489; 0.4830 0.4928 0.0010; 0.4821 0.4961 0.4974; 0.5163 0.2569 0.7527; 0.2658 0.9900 0.2490; 0.2351 0.7573 0.9988; 0.2314 0.7594 0.4973; 0.2331 0.2609 0.0033", "Zr": "0.0164 0.7577 0.7480; 0.9871 0.4920 0.0008; 0.0172 0.2588 0.2511; 0.7655 0.9883 0.7488; 0.7655 0.9918 0.2537; 0.7379 0.7617 0.0078; 0.7652 0.4929 0.2489; 0.7299 0.2563 0.0045; 0.4847 0.9911 0.9992; 0.4839 0.9936 0.5006; 0.5125 0.2601 0.2519; 0.2644 0.9881 0.7520; 0.2673 0.4889 0.7494; 0.2647 0.4946 0.2511; 0.2364 0.2566 0.4982", "W": "0.7682 0.4875 0.7505", "O": "0.8603 0.8394 0.8652; 0.8821 0.8529 0.6216; 0.8673 0.8553 0.3791; 0.8699 0.8423 0.1358; 0.9270 0.5766 0.8046; 0.8110 0.5843 0.5814; 0.9317 0.5922 0.3250; 0.8156 0.5863 0.0647; 0.8540 0.3613 0.8669; 0.8838 0.3581 0.6269; 0.8634 0.3584 0.3769; 0.8840 0.3585 0.1232; 0.9238 0.0951 0.7936; 0.8106 0.0856 0.5590; 0.9345 0.0898 0.3211; 0.8027 0.0979 0.0833; 0.6158 0.8807 0.8739; 0.6322 0.8915 0.6239; 0.6154 0.8913 0.3767; 0.6297 0.8981 0.1262; 0.6881 0.6364 0.8063; 0.5660 0.6601 0.5684; 0.6838 0.6606 0.3211; 0.5693 0.6584 0.0709; 0.6201 0.4009 0.8704; 0.6471 0.3980 0.6330; 0.6144 0.3955 0.3801; 0.6299 0.3956 0.1262; 0.6771 0.1551 0.8255; 0.5660 0.1646 0.5728; 0.6793 0.1619 0.3233; 0.5578 0.1653 0.0681; 0.3694 0.8517 0.8741; 0.3826 0.8535 0.6242; 0.3649 0.8557 0.3743; 0.3873 0.8557 0.1239; 0.4359 0.5915 0.8214; 0.3160 0.5921 0.5696; 0.4341 0.5932 0.3212; 0.3204 0.5921 0.0700; 0.3695 0.3548 0.8743; 0.3919 0.3581 0.6237; 0.3656 0.3590 0.3748; 0.3810 0.3570 0.1245; 0.4326 0.0886 0.8170; 0.3163 0.0891 0.5703; 0.4336 0.0897 0.3210; 0.3140 0.0874 0.0685; 0.1293 0.8790 0.8641; 0.1310 0.8933 0.6210; 0.1143 0.8959 0.3753; 0.1458 0.8785 0.1339; 0.1770 0.6453 0.8251; 0.0654 0.6577 0.5683; 0.1809 0.6599 0.3226; 0.0614 0.6626 0.0667; 0.1134 0.3872 0.8751; 0.1362 0.3928 0.6240; 0.1153 0.3952 0.3767; 0.1348 0.4097 0.1248; 0.1799 0.1547 0.8246; 0.0659 0.1613 0.5669; 0.1864 0.1592 0.3221; 0.0758 0.1822 0.0816"}}, "notes_on_the_results": {"doubts": ["In HSE06 the tetragonal cell has distorted with the cell's own period, and only 57% of the Hf and Zr that could have eight bonds keep them. That can halve its permittivity. The other methods are in a less distorted form.", "The tetragonal phase's ions don't respond linearly to fields of ±1 MV/cm in r²SCAN+rVV10, so its linear values may hold only for much smaller ones."]}, "run_times": ["one phase's search with PET-MAD, and its r²SCAN+rVV10 relaxations in our DFT code, 6 runs (96 atoms): 138 to 1,418 s each on 8 vCPUs (AMD EPYC, Intel Xeon).", "r²SCAN+rVV10 relaxations and responses to fields and strains, for 3 phases, in our DFT code (96 atoms): 5,845 s on 16 vCPUs (Intel Xeon).", "the phases relaxed again in r²SCAN, in our DFT code, with steps from PET-MAD (96 atoms): 568 s on 8 vCPUs (Intel Xeon).", "r²SCAN relaxations and responses to fields and strains, for 2 phases, in our DFT code (96 atoms): 1,240 s on 16 vCPUs (Intel Xeon).", "the phases relaxed again in PBEsol, in our DFT code, with steps from PET-MAD (96 atoms): 233 s on 8 vCPUs (Intel Xeon).", "PBEsol relaxations and responses to fields and strains, for 3 phases, in our DFT code (96 atoms): 1,238 s on 16 vCPUs (AMD EPYC).", "the phases relaxed again in LDA, in our DFT code, with steps from PET-MAD (96 atoms): 170 s on 8 vCPUs (AMD EPYC).", "LDA relaxations and responses to fields and strains, for 3 phases, in our DFT code (96 atoms): 1,028 s on 16 vCPUs (Intel Xeon).", "HSE06 relaxations and responses to fields and strains, for 3 phases, in our DFT code (96 atoms): 513 s on one H100."]}